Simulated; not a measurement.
{"formula": "CaNb2O6", "space_group": "Pbcn", "property": "core-level binding energy in X-ray photoemission", "of": {"line": "Nb 3d5/2"}, "method": {"name": "HSE06 without the valence electrons' spin–orbit coupling, with a core electron taken out of one atom in a supercell of 144 atoms, and the valence electrons relaxed (ΔSCF)", "program": "dft", "known_error": "In our tests without moments, this calculation in HSE06 put 15 measured lines of elements past Ti too low by 0.4 to 2.8 eV, so only differences between one element's crystals should be set against measurements."}, "notes": ["The hole leaves the supercell charged. The DFT code adds 0.37 eV for its periodic images, with the electrons' permittivity of 4.2 to 4.7 that it gives in r²SCAN.", "Counted from the valence band's top, an energy tells as much of that top as of the atom's charge, and a spectrum that is counted from the Fermi level would lie higher.", "The energies are the calculation's own, with no measured line to set their scale. In the supercell, the DFT code's search for a lower state of the electrons was off. Satellites, vibrations and surfaces are left out.", "The remaining notes are on the crystal's structure and ground state.", "In a wide-gap oxide of Ti, V, Nb, Ta, Mo or W, the gap in r²SCAN is typically 0 to 15% below the measured edge of absorption, by our tests."], "structure": {"cell": {"a": 15.001, "b": 5.784, "c": 5.218}, "sites": [["Ca", "4c", 0, 0.2221, 0.25], ["Nb", "8d", 0.1651, 0.3138, 0.7009], ["O", "8d", 0.0884, 0.0986, 0.5954], ["O", "8d", 0.0997, 0.4304, 0.9916], ["O", "8d", 0.243, 0.3599, 0.3766]], "relaxed_in": "r²SCAN", "starting_structure": "a measured one from the Crystallography Open Database"}, "values": {"binding_energy_from_the_valence_band_top_eV": 202.67, "counted_from": "the valence band's top"}, "ground_state": {"method": "r²SCAN", "program": "dft", "energy_above_hull_meV_per_atom": 0, "magnetic_order": "none"}, "notes_on_the_results": {"notes": ["The same calculation in plain r²SCAN gives 204.48 eV. Part of that difference is the core's own, and alike in all of the element's crystals."]}, "run_times": {"this_property": ["HSE06 single point (36 atoms, 16 k-points): 99 s on 16 vCPUs (AMD EPYC).", "r²SCAN DFPT permittivity and Born charges with their ground state (36 atoms, 24 k-points, 96-point k-mesh for the field's response in a reduced basis): 5.3 min on 16 vCPUs (AMD EPYC).", "pydefect, image-charge correction: 1 s on 4 vCPUs (AMD EPYC).", "HSE06 ΔSCF core-level binding energy from a ground state and a spin-polarised core-hole run (144 atoms, 4 k-points): 78 min on 32 vCPUs (AMD EPYC).", "r²SCAN single point (36 atoms, 16 k-points): 20 s on 4 vCPUs (Intel Xeon).", "r²SCAN ΔSCF core-level binding energy from a ground state and a spin-polarised core-hole run (144 atoms, 4 k-points): 2.6 min on 16 vCPUs (AMD EPYC).", "Together these used 44 vCPU-hours."]}}